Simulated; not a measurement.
{"material": "amorphous Hf₈₀Si₂₀ oxynitride with 48% N", "nominal_atomic_percent": {"Hf": 30.62, "N": 29.63, "O": 32.1, "Si": 7.65}, "how_its_cells_were_made": "The learned potential PET-MAD-S 1.6 cooled 6 melts of about 102 atoms (starting temperature 4300 to 4500 K) at 94 to 99 K/ps, with its pressure corrected to DFT's, to 45% of their starting temperature, and then to 300 K in a few ps. VASP, in r²SCAN+rVV10 without spin, then relaxed each glass's atoms and volume at 0 K. Springs kept the hot anions from pairing. So fast a quench leaves more disorder than a real glass has, and the composition may really crystallise or unmix.", "cell": "Number 2 of 6. One cell's values scatter about the glass's.", "atoms_in_the_cell": {"Hf": 31, "N": 30, "O": 33, "Si": 8}, "structure": {"method": "A learned potential's quench, last relaxed in r²SCAN+rVV10 by our DFT code.", "cubic_cell_side_angstrom": 10.801, "positions_angstrom": {"Hf": [[9.21, 8.16, 0.6], [3.53, 8.05, 9.27], [9.77, 3.31, 4.07], [5.43, 8.39, 5.26], [10.07, 5.99, 2.63], [1.7, 6.19, 0.5], [6.84, 5.15, 1.93], [5.21, 5.55, 9.92], [5.11, 4.96, 5.0], [1.46, 4.71, 5.47], [6.28, 8.38, 2.02], [9.26, 5.17, 9.98], [5.84, 2.55, 8.03], [3.82, 6.74, 2.83], [2.73, 2.05, 5.76], [4.48, 10.64, 7.45], [3.99, 3.17, 1.77], [3.91, 10.8, 3.55], [10.61, 7.33, 6.26], [0.55, 10.62, 6.12], [2.58, 4.12, 8.97], [0.83, 8.65, 3.32], [8.6, 10.37, 3.92], [7.98, 4.9, 6.85], [7.94, 6.91, 4.47], [10.4, 3.26, 7.64], [9.69, 0.22, 9.13], [1.54, 9.9, 0.59], [1.14, 1.25, 3.2], [0.84, 2.8, 0.28], [7.21, 7.72, 8.22]], "N": [[10.8, 9.04, 1.48], [3.11, 6.07, 9.55], [8.43, 4.18, 0.75], [5.58, 0.83, 9.04], [6.47, 3.61, 6.03], [6.22, 9.24, 7.03], [0.74, 2.54, 4.99], [1.62, 6.4, 6.64], [0.71, 10.47, 9.58], [2.38, 4.09, 0.71], [2.3, 0.43, 7.28], [10.64, 10.51, 4.01], [5.27, 6.75, 1.18], [3.43, 10.31, 9.66], [5.9, 10.01, 0.56], [8.59, 3.86, 8.43], [3.88, 6.87, 5.04], [3.2, 1.97, 3.39], [8.54, 4.96, 3.69], [0.3, 4.21, 9.5], [10.05, 7.45, 4.21], [7.98, 1.68, 4.12], [7.2, 1.15, 6.92], [4.57, 3.89, 8.84], [10.24, 2.58, 2.13], [7.6, 1.5, 1.37], [10.48, 6.35, 0.57], [7.11, 8.72, 4.15], [1.81, 6.86, 2.48], [8.09, 7.03, 1.94]], "O": [[6.09, 3.29, 2.91], [3.39, 4.04, 5.49], [10.79, 9.05, 7.18], [8.61, 7.01, 6.68], [4.61, 8.69, 3.17], [1.67, 8.6, 5.27], [1.45, 1.1, 1.16], [1.72, 3.48, 7.21], [6.39, 6.45, 6.02], [2.35, 8.12, 0.1], [8.6, 10.18, 10.61], [5.45, 7.7, 9.3], [5.52, 4.22, 0.62], [0.45, 4.78, 3.73], [4.49, 10.19, 5.37], [8.67, 7.27, 9.62], [10.34, 1.2, 7.48], [8.33, 9.67, 8.27], [3.45, 8.43, 7.26], [8.94, 3.04, 5.99], [10.27, 5.01, 6.43], [6.11, 6.17, 3.62], [2.17, 0.31, 4.81], [9.64, 1.88, 10.4], [4.52, 1.76, 6.74], [5.8, 0.59, 3.15], [8.73, 10.13, 5.84], [2.33, 9.97, 2.55], [4.05, 4.79, 3.12], [4.34, 1.44, 0.73], [6.84, 5.72, 8.57], [8.03, 9.69, 2.01], [2.04, 2.04, 9.51]], "Si": [[8.92, 2.55, 0.98], [2.08, 0.48, 8.95], [2.69, 7.55, 6.05], [7.56, 10.32, 6.97], [7.43, 10.69, 0.82], [7.52, 2.25, 5.71], [4.84, 0.3, 10.47], [6.79, 1.82, 2.88]]}}, "density": {"method": "The volume that VASP's r²SCAN+rVV10 gave after the learned potential's quench.", "known_error": "It was 4% from the measured density (root mean square) in 45 oxide glasses and dense films.", "g_per_cm3": 8.84}, "thermal_conductivity": {"method": "Calculated by the harmonic theory of Allen and Feldman, in r²SCAN+rVV10 without spin, by our plane-wave PAW DFT code. That relaxed the cell's atoms again at its volume, to 0.003 eV/Å, and found its force constants by perturbation theory, at 500 eV and Γ. They were interpolated to 4×4×4 wavevectors, with the long-ranged forces of the Born charges. A mode's diffusivity sums its couplings to the others by the heat flux, and we gave that sum's delta function a Gaussian's standard deviation of 1.2 meV, which is four spacings of the lower half of the modes. The modes have Bose–Einstein statistics, and the structure is frozen at every temperature. Anharmonicity, the long free paths of sound waves, any electrons' heat and a film's interfaces are left out.", "known_error": "It usually reads low, and it failed its check on films. For about 55 bulk oxide glasses at room temperature, it gave a median 0.8 of the measured value, and 0.65 to 1.1 for eight in ten. About a quarter of those were measured as diffusivities, which we multiplied by our own heat capacities. For 19 oxide and nitride films the median was 0.8 too, but that range was 0.5 to 1.6, and it predicted the changes between one laboratory's films no better than assuming none. In–Zn and In–Ga–Zn oxides read 0.45 to 0.75, and no oxide of Hf or Zr could be checked. Other temperatures are nearly unchecked, and the cold values can be much lower still, as Si₃N₄'s was at 100 K.", "at_300_k_w_per_m_k": 0.752, "along_x_y_and_z_at_300_k_w_per_m_k": [0.772, 0.755, 0.729], "by_temperature_w_per_m_k": {"100 K": 0.354, "150 K": 0.492, "200 K": 0.604, "250 K": 0.689, "300 K": 0.752, "400 K": 0.834, "500 K": 0.882, "600 K": 0.911}}, "dielectric_response": {"method": "Perturbation theory in r²SCAN+rVV10 by our DFT code, on a shifted 2×2×2 mesh, with the ions' part from the harmonic modes at Γ. One soft mode can dominate that part in a cell.", "known_error": "These weren't themselves checked against measurements. In 356 oxide cells both constants were a median 2% above those of a method in VASP, whose static constant erred by about 25% against measured oxides. That one was 1.6 to 1.8 times too high for five of nine films with much La or Zr, and only 0.4 to 0.6 of the four highest measured constants, those of Nb₂O₅, SrTa₂O₆, LaLuO₃ and a bismuth borate.", "electronic_dielectric_constant": 5.48, "static_dielectric_constant": 21.1, "mean_born_charges_e": {"Hf": 4.83, "N": -3.09, "O": -2.58, "Si": 3.51}}, "run_times": ["r²SCAN+rVV10 relaxation, perturbation theory with a field and Allen–Feldman sums in our DFT code (102 atoms): 861 s on 16 vCPUs (AMD EPYC)."]}